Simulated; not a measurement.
{"formula": "ScRhGa", "space_group": "P-62m", "property": "relaxed structure and formation energy", "method": {"name": "r²SCAN", "program": "dft", "known_error": "On alloys and other crystals with few anions or none in our tests, it missed measured formation enthalpies by 0.05 eV per atom and volumes by 1.5% on average. Its competing phases and elements may have used any of our builds. Put on one zero, their energies agreed within 0.13 meV per atom in nine of ten, but about one magnetic run in fifty ended in another state."}, "notes": ["DFT took every step of the relaxation. No distortion of lower symmetry was looked for, except any that an order of spins or orbitals brings, so the crystal may be unstable against one.", "The hull is built from a list of measured and predicted phases of these elements, in the same method. Most of those were relaxed by a learned potential and then loosely by DFT, which in a few left the potential's cell as it was.", "In our tests the cohesive energies of 22 transition metals missed by 0.4 eV per atom on average, and a compound carries its elements' errors in proportion.", "The states at the Fermi level are averaged over about 0.1 eV.", "A label such as Rh1 counts that element's sites, in the structure's order.", "The formation energy is relative to hcp Sc (ferromagnetic in r²SCAN, unlike the real metal; the moments lower that metal by about 40 meV per Sc atom), fcc Rh and α-Ga."], "caution": "Some of these results are doubtful; see the notes after them.", "structure": {"cell": {"a": 7.005, "c": 3.549}, "sites": [["Sc", "3f", 0.4026, 0, 0], ["Rh", "1a", 0, 0, 0], ["Rh", "2d", "1/3", "2/3", 0.5], ["Ga", "3g", 0.7372, 0, 0.5]], "relaxed_in": "r²SCAN", "before_relaxation": {"source": "a calculated one from the Alexandria database", "space_group": "P-62m", "cell": {"a": 7.099, "c": 3.52}, "sites": [["Sc", "3f", 0.4, 0, 0], ["Rh", "1a", 0, 0, 0], ["Rh", "2d", "1/3", "2/3", 0.5], ["Ga", "3g", 0.7346, 0, 0.5]]}}, "values": {"formation_energy_eV_per_atom": -0.911, "energy_above_hull_meV_per_atom": 41, "cohesive_energy_eV_per_atom": 5.01, "band_gap_eV": 0.0, "states_at_fermi_level_per_eV_per_atom": 0.59, "unenhanced_sommerfeld_coefficient_mJ_per_K2_per_mol_of_atoms": 1.39, "density_g_per_cm3": 7.19, "volume_Å3_per_atom": 16.76, "magnetic_order": "none", "dimensions_of_bonding": 3, "is_polar": false, "nearest_neighbours_Å": {"Rh–Ga": 2.56, "Sc–Rh": 2.78}, "neighbours": {"Sc": "5 Rh (4 at 2.78 and 1 at 2.82 Å), 6 Ga (2 at 2.94 and 4 at 3.05 Å) and 2 Sc at 3.55 Å", "Rh1": "6 Ga at 2.56 Å and 3 Sc at 2.82 Å", "Rh2": "3 Ga at 2.62 Å and 6 Sc at 2.78 Å", "Ga": "4 Rh (2 at 2.56 and 2 at 2.62 Å) and 6 Sc (2 at 2.94 and 4 at 3.05 Å)"}, "shortest_distances_of_other_pairs_Å": {"Ga–Ga": 3.19, "Rh–Rh": 3.55}, "lowest_mixture_of_other_formulas": [{"formula": "Sc6Rh5Ga7", "space_group": "P6_3/mcm", "share_of_atoms": 0.75, "formation_energy_eV_per_atom": -0.919, "structure_is_by_analogy": true}, {"formula": "ScRh2Ga", "space_group": "Fm-3m", "share_of_atoms": 0.167, "formation_energy_eV_per_atom": -1.038, "structure_is_from": "the Materials Project"}, {"formula": "ScRh", "space_group": "Pm-3m", "share_of_atoms": 0.083, "formation_energy_eV_per_atom": -1.075, "structure_is_from": "the Materials Project"}], "energy_above_that_mixture_meV_per_atom": 41}, "notes_on_the_results": {"notes": ["Started from a learned potential's guess instead, DFT relaxes the crystal into another form, which isn't clearly lower.", "Another structure of this formula, one built by analogy with a form of YRhGa, in space group Pnma, lies 22 meV per atom below the crystal. That structure has a formation energy of −0.932 eV per atom and 16.8 Å³ per atom, and is listed with 12 atoms in its primitive cell. On its own mesh of k-points, that structure's gap is zero in r²SCAN.", "No lower state came from starting with parallel or opposed spins."]}, "run_times": {"relaxation_and_ground_state": ["The learned potential PET-MAD, first guess at the structure, which DFT may not use (9 atoms): 15 s on 4 vCPUs (AMD EPYC).", "r²SCAN single point, 19 runs: from 8 s (9 atoms, 250 k-points, light settings) to 36 s (18 atoms, 5×5×5 k-mesh, spin-polarised, light settings) on 4 vCPUs (AMD EPYC), summing to 5.2 min.", "r²SCAN single point, 6 runs (18 atoms, spin-polarised, light settings): from 16 s (150 k-points) to 26 s (180 k-points) on 16 vCPUs (AMD EPYC), summing to 2.1 min.", "r²SCAN relaxation, 3 runs (9 atoms, 5 steps): from 17 s (128 k-points) to 26 s (300 k-points) on 4 vCPUs (AMD EPYC), summing to 68 s.", "r²SCAN single point with band energies (9 atoms, 396 k-points, bands at 158 k-points): 12 s on 16 vCPUs (AMD EPYC).", "Together these used 63 vCPU-minutes."]}}